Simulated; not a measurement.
{"series": "Loss of OMe from Ga(OMe)ₙMe₃₋ₙ as a radical, in the gas", "what_changes": "the number of OMe ligands, n", "about": "These values are gathered from the members' own records, and the series may have further members that aren't given here. A pair of members is compared in the methods that have both. The methods disagree on it if two put it in opposite orders, each by more than any stated margin, and it's otherwise too close to tell if one is within that margin. Signs are counted likewise. A percentage is null where the mean size is within the margin. Agreement between methods doesn't show that they're right.", "quantities": [{"quantity": "the reaction's enthalpy at 298 K, in kJ/mol", "methods_and_checks": ["Single points, in Gaussian bases, on PBE0-D3(BJ) structures, with shared vibrational and spin–orbit terms. CCSD(T) is in a triple-zeta basis, with MP2's correction to quadruple zeta. A member may never have been made. The check that follows covers only the members that are marked as within it. On 36 measured main-group bond enthalpies (nearly all to H, halogens or alkyls, and none of them to Ga or In), ωB97M-V is off by a mean of 10 kJ/mol (3.1%), and passes the marks that were set beforehand."], "members": [{"member": "GaMe2(OMe)", "ωB97M-V": 391.4, "PBE0-D3(BJ)": 376.0, "r²SCAN-D4": 374.5, "ωB97M(2)": 403.3, "CCSD(T)": 408.4}, {"member": "GaMe(OMe)2", "ωB97M-V": 370.3, "PBE0-D3(BJ)": 354.0, "r²SCAN-D4": 349.7, "ωB97M(2)": 381.7, "CCSD(T)": 388.8}, {"member": "Ga(OMe)3", "ωB97M-V": 354.0, "PBE0-D3(BJ)": 336.3, "r²SCAN-D4": 329.1, "ωB97M(2)": 366.7, "CCSD(T)": 376.6}], "agreement": {"margin": 4.0, "all methods": {"on_each_member's_sign": {"agree": 3, "disagree": 0}, "on_each_pair's_order": {"agree": 3, "disagree": 0}}, "PBE0-D3(BJ) against ωB97M-V": {"on_each_member's_sign": {"agree": 3, "disagree": 0}, "on_each_pair's_order": {"agree": 3, "disagree": 0}, "mean_difference": -16.5, "mean_absolute_difference_as_percent_of_the_mean_size": 4.4, "mean_absolute_difference_in_changes_between_members_as_percent_of_their_mean_size": 6.1}, "r²SCAN-D4 against ωB97M-V": {"on_each_member's_sign": {"agree": 3, "disagree": 0}, "on_each_pair's_order": {"agree": 3, "disagree": 0}, "mean_difference": -20.8, "mean_absolute_difference_as_percent_of_the_mean_size": 5.6, "mean_absolute_difference_in_changes_between_members_as_percent_of_their_mean_size": 21.4}, "ωB97M(2) against ωB97M-V": {"on_each_member's_sign": {"agree": 3, "disagree": 0}, "on_each_pair's_order": {"agree": 3, "disagree": 0}, "mean_difference": 12.0, "mean_absolute_difference_as_percent_of_the_mean_size": 3.2, "mean_absolute_difference_in_changes_between_members_as_percent_of_their_mean_size": 3.5}, "CCSD(T) against ωB97M-V": {"on_each_member's_sign": {"agree": 3, "disagree": 0}, "on_each_pair's_order": {"agree": 3, "disagree": 0}, "mean_difference": 19.4, "mean_absolute_difference_as_percent_of_the_mean_size": 5.2, "mean_absolute_difference_in_changes_between_members_as_percent_of_their_mean_size": 15.0}}}, {"quantity": "the length of the bond that breaks, in Å", "methods_and_checks": ["Relaxed in PBE0-D3(BJ), in the DFT code. On 33 measured gas-phase bond lengths, PBE0-D3(BJ) is off by a mean of 0.009 Å (0.5%), and passes the marks that were set beforehand."], "members": [{"member": "GaMe2(OMe)", "PBE0-D3(BJ)": 1.79}, {"member": "GaMe(OMe)2", "PBE0-D3(BJ)": 1.781}, {"member": "Ga(OMe)3", "PBE0-D3(BJ)": 1.76}]}]}